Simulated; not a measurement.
{"formula": "Sc4InSiC2", "space_group": "P-6m2", "property": "relaxed structure and formation energy", "method": {"name": "r²SCAN", "program": "dft", "known_error": "On alloys and other crystals with few anions or none in our tests, it missed measured formation enthalpies by 0.05 eV per atom and volumes by 1.5% on average. Its competing phases and elements may have used any of our builds. Put on one zero, their energies agreed within 0.13 meV per atom in nine of ten, but about one magnetic run in fifty ended in another state."}, "notes": ["A learned potential took the relaxation's first steps, and DFT finished it. No distortion of lower symmetry was looked for, except any that an order of spins or orbitals brings, so the crystal may be unstable against one.", "The hull is built from a list of measured and predicted phases of these elements, in the same method. Most of those were relaxed by a learned potential and then loosely by DFT, which in a few left the potential's cell as it was.", "In our tests the cohesive energies of 22 transition metals missed by 0.4 eV per atom on average, and a compound carries its elements' errors in proportion.", "The states at the Fermi level are averaged over about 0.1 eV.", "A label such as Sc1 counts that element's sites, in the structure's order.", "Our list of phases has no other structure of this formula, so none was compared."], "values": {"formation_energy_eV_per_atom": -0.655, "energy_above_hull_meV_per_atom": 79, "cohesive_energy_eV_per_atom": 5.46, "band_gap_eV": 0.0, "states_at_fermi_level_per_eV_per_atom": 0.34, "unenhanced_sommerfeld_coefficient_mJ_per_K2_per_mol_of_atoms": 0.79, "density_g_per_cm3": 4.12, "volume_Å3_per_atom": 17.48, "magnetic_order": "none", "dimensions_of_bonding": 3, "is_polar": false, "nearest_neighbours_Å": {"Sc–C": 2.27, "Sc–Si": 2.92, "Sc–In": 3.27}, "neighbours": {"Sc1": "3 C at 2.29 Å, 3 Si at 2.92 Å and 9 Sc (3 at 3.12 and 6 at 3.32 Å)", "Sc2": "3 C at 2.27 Å, 9 Sc (3 at 3.12 and 6 at 3.32 Å) and 3 In at 3.27 Å", "In": "6 Sc at 3.27 Å and 6 In at 3.32 Å [anticuboctahedron]", "Si": "6 Sc at 2.92 Å", "C": "6 Sc (3 at 2.27 and 3 at 2.29 Å) [CSc₆ octahedron, angles 86 to 94°]"}, "shortest_distances_of_other_pairs_Å": {"Si–Si": 3.32}, "lowest_mixture_of_other_formulas": [{"formula": "Sc3InC", "space_group": "Pm-3m", "share_of_atoms": 0.625, "formation_energy_eV_per_atom": -0.812, "structure_is_from": "the Materials Project"}, {"formula": "ScSi", "space_group": "Cmcm", "share_of_atoms": 0.143, "formation_energy_eV_per_atom": -0.87, "structure_is_from": "the Materials Project"}, {"formula": "Sc3C4", "space_group": "P4/mnc", "share_of_atoms": 0.125, "formation_energy_eV_per_atom": -0.554, "structure_is_from": "the Materials Project"}, {"formula": "SiC", "space_group": "P6_3mc", "share_of_atoms": 0.107, "formation_energy_eV_per_atom": -0.3, "structure_is_from": "the Materials Project"}], "energy_above_that_mixture_meV_per_atom": 79}, "structure": {"cell": {"a": 3.324, "c": 14.614}, "sites": [["Sc", "2g", 0, 0, 0.3492], ["Sc", "2h", "1/3", "2/3", 0.1808], ["In", "1a", 0, 0, 0], ["Si", "1d", "1/3", "2/3", 0.5], ["C", "2i", "2/3", "1/3", 0.2632]], "relaxed_in": "r²SCAN", "before_relaxation": {"source": "a calculated one from the Open Quantum Materials Database", "space_group": "P-6m2", "cell": {"a": 3.327, "c": 14.624}, "sites": [["Sc", "2g", 0, 0, 0.3494], ["Sc", "2h", "1/3", "2/3", 0.1806], ["In", "1a", 0, 0, 0], ["Si", "1d", "1/3", "2/3", 0.5], ["C", "2i", "2/3", "1/3", 0.263]]}}, "notes_on_the_results": {"notes": ["Through its 3 C, each Sc shares edges with 3 Sc, and corners with 9 Sc (Sc–C–Sc 93 to 179°). That count leaves out In and Si.", "The formation energy is relative to hcp Sc (ferromagnetic in r²SCAN, unlike the real metal; the moments lower that metal by about 40 meV per Sc atom), tetragonal In, diamond Si and graphite.", "No lower state came from starting with parallel spins."]}, "run_times": {"relaxation_and_ground_state": ["The learned potential PET-MAD, first guess at the structure, which DFT may not use (8 atoms): 12 s on 4 vCPUs (AMD EPYC).", "r²SCAN single point, 5 runs (8 atoms): from 14 s (363 k-points, light settings) to 33 s (98 k-points, spin-polarised) on 4 vCPUs (Intel Xeon), summing to 2.2 min.", "r²SCAN relaxation (8 atoms, 363 k-points, 6 steps): 24 s on 4 vCPUs (Intel Xeon).", "r²SCAN single point with band energies (8 atoms, 432 k-points, bands at 150 k-points): 32 s on 4 vCPUs (Intel Xeon).", "Together these used 13 vCPU-minutes."]}}